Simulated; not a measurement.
{"film": "amorphous In–Ga–Zn oxide (In:Ga:Zn = 1:1:4)", "defect": "one F in place of an O", "series": "F atoms in place of O in amorphous In–Ga–Zn oxide (In:Ga:Zn = 1:1:4), from site to site", "method": "Plane-wave PAW DFT in our DFT code, at the one k-point (¼, ¼, ¼) and at the film's own fixed lattice. r²SCAN found the structures, with the middle of a smooth cutoff at 330 eV in the searches and then at 540 eV. HSE06, DD-PBE0 and HISS are single points at those structures, at 510 eV. DD-PBE0 has 1/ε∞ = 0.272 of exact exchange, by the film's calculated ε∞, and HISS is a double range-separated hybrid. An even number of electrons was relaxed without spin, and then tested for a lower magnetic state in r²SCAN, but not in the hybrids. \"HSE06, relaxed\" is no single point, but has each structure converged again in HSE06. At each charge DFT relaxed starting structures about the site. Where a first round of those gave a form of the wanted sort, with an even number of electrons, a learned potential proposed more. The lowest form of that sort was taken, which needn't be the lowest in the cell. Where hops were searched, it then settled, step by step, into any lower minimum that it reaches with its charge kept, either over less than 0.2 eV or, if that minimum is no hop away, by a way no higher than its lowest hop. The film wasn't annealed about it. At +1 it's the ion F⁻ at the chosen O's site, or within 2.5 Å of it. At −1, r²SCAN searched for a form that traps two further electrons on metals, of which one lies within 4.2 Å of that site or of the ion. Where there is none, or the level (+1/−1) lies over the conduction edge, it's a shallow donor as far as this search shows, and any such trap is at most metastable. Its starts had the ion at or beside its site, so that form and level are for an ion that has had no time to diffuse away. Parting into a neutral vacancy and a distant ion is often lower, and is estimated apart, where both were calculated. That adds the vacancy's formation energy to that of the added ion that is its cell's lowest in r²SCAN, with no interaction or barrier. Charge 0 wasn't searched, since all three traps of one electron that we tested gave it to the band in a larger cell. A formation energy has the Fermi level at the same method's conduction edge, counts F from ½F₂ and O from ½O₂ at rest, and has Kumagai and Oba's correction for a charge's images. A level (q/q′) is the Fermi level at which those charges' lowest forms tie. Unless they say otherwise, levels are counted from the same method's conduction edge in the perfect cell, with its atoms at rest, so a positive one is in the band. The valence edge is that cell's highest filled level, and a level under it means that the holes would rather be in the band. Two charges' forms may lie at different places, and what is calculated from both then includes the energy of that move. The edges are from a 2×2×2 mesh through Γ. Electrons that spread over more than a quarter of the atoms are the band's, and give no value. Atoms' charges and spins, lengths and harmonic wavenumbers are r²SCAN's, the last with all but the defect's own atoms held. A free energy adds the ideal gases, those atoms' modes and an O₂'s spin states, less the chosen O's three modes for each O of the film that those atoms include or replace, and no other change in the film's vibrations or edges. To see whether the glass itself had relaxed, each of r²SCAN's forms was undone and relaxed, which can miss a gain. A form one hop away wasn't, and may include one. It's the end of a hop that was recorded, and others may end lower. In, Ga and Zn count as bonded to O, F or N within 2.65, 2.35 and 2.5 Å, and to Cl within 0.35 more. Two anions are bonded within 2.1 Å, or 2.3 with Cl. A metal's count of O leaves out an added O₂. Its bond to O is broken or made if it passes that length by 0.15 Å on both sides. Coordinates are in Å from the middle of the defect's anions, or from the O that has most of a lone hole, as are a form's distances to the chosen site and to other forms. The film's change leaves out any atom that is added or taken out, with its bonds.", "film's_making": "The film is modelled by 6 cubic, periodic and stoichiometric cells of 156 atoms, with no surface and no hydrogen of their own. A learned potential cooled each from a melt, at 10 K/ps from 1,900 to 700 K, at no pressure. 2 more of this film's cells were dropped for beginning to crystallise. r²SCAN relaxed the cells to zero pressure, though a cube keeps a shear stress of about 1 GPa, and aged them: it put a vacancy (neutral, and +2) or a proton at each O, or a hydride beside each metal atom, relaxed, undid that and relaxed again, and kept any form that was over 0.04 eV lower with no O–O or metal–metal bond. A wider search can still find lower ones. A sputtered or ALD film isn't made so, and its structure may differ.", "known_errors": "At 30 sites of ten such defects in three compositions, r²SCAN's search was repeated with up to twice the starts and other random shakes. Of their 55 forms, 51 kept their energy within 0.05 eV. The other four differed by 0.3 to 0.5 eV (20 to 35% of r²SCAN's mean gap), two each way, so a search can miss a lower form. The two that fell were among the five traps beside F or Cl, so the level (+1/−1) may well be too high, there by 0.15 eV. In cells four times as large, relaxed again in r²SCAN at the lower cutoff and with no new search, 55 formation energies moved by 0.13 eV, and 39 levels by 0.12 (root mean squares; both about 9% of that gap). Those of charged added O, of two holes and of two trapped electrons moved by up to 0.5. At the same structures, 16 r²SCAN levels differed in VASP by 0.04 eV, and 47 formation energies by 0.08 (root mean squares; 3 and 6% of that gap). From each method's conduction edge, 27 two-electron levels of added O, and of N, F or Cl in an O's place, lay on average 0.60 eV higher in r²SCAN than in the RPA with G₀W₀'s edge, and 0.42 higher in HSE06 (20 and 14% of G₀W₀'s gap). DD-PBE0's and HISS's differed from the RPA's by 2 and 4% of it (root mean squares).", "lab_check": "No energy or level of this defect in an amorphous film was compared with a measurement, so those and their trends with composition are unchecked. In crystals, the enthalpies of making ZnF₂ and GaF₃ from their metals' oxides and F₂, with O₂ given off, were compared with measured ones, at 298 K and with r²SCAN's harmonic modes. HSE06's were 2.5% off (0.05 eV for each F; a root mean square), within our bar of 0.2 eV, r²SCAN's and DD-PBE0's 3%, and HISS's 6%. In crystalline In₂O₃ and ZnO, r²SCAN's search found no form that traps further electrons. That agrees with measured films of In₂O₃ and (Mg,Zn)O, in which F is a shallow donor, though most of their F gives no carrier. HSE06's gap of amorphous InGaZnO₄ is 21% under measured ones, and DD-PBE0's and HISS's are 8 to 9% over.", "cell": {"atoms": "In12 Ga12 Zn48 O84", "side_Å": 12.51, "film's_density_g/cm³": 5.7}, "site": "cell 6, site 94 (Ga2Zn2), an O that was chosen at random, apart from its cell's others", "that_O_in_the_perfect_film": {"its_metals_(and_how_many_O_each_has)": "Ga at 1.84 Å (4 O), Ga at 1.88 Å (5 O), Zn at 2.02 Å (5 O), Zn at 2.25 Å (5 O)", "Bader_charge_e": -1.31, "electron's_potential_energy_over_the_mean_at_O_eV": -0.1, "atoms_within_3.5_Å_of_it_xyz": "O 0.00 0.00 0.00; Ga -0.34 0.96 -1.53; Ga 1.70 -0.68 0.40; Zn -0.13 1.10 1.69; Zn -1.06 -1.90 0.56; O 1.79 1.33 1.16; O 0.87 -2.48 0.28; O -1.85 -0.65 1.90; O -2.17 1.13 -1.53; O 0.33 -0.09 -2.88; O -1.78 -1.92 -1.29; O -1.41 2.42 1.18; O 2.95 -0.49 -0.99; O 0.70 2.48 -1.90; Zn 1.73 2.77 -0.21; O 2.37 -1.21 2.11; Zn -0.68 -1.79 -2.90; Zn -3.21 -0.58 -1.19"}, "cell's_gap_eV": {"r²SCAN": 1.17, "HSE06": 2.35, "DD-PBE0": 3.26, "HISS": 3.24, "HSE06, relaxed": 2.42}, "calculated_static_permittivity_in_the_correction": 12.2, "charges": [{"charge": "+1", "starting_structures": "26", "it_is": "a fluoride ion", "its_anions": [{"atom": "F", "its_metals_(and_how_many_O_each_has)": "Ga at 1.88 Å (3 O), Ga at 2.00 Å (4 O), Zn at 2.49 Å (4 O)", "Bader_charge_e": -0.79}], "from_the_chosen_site_Å": 0.16, "film's_change": {"furthest_move": "Zn by 0.75 Å", "move_over_0.5_Å": "3 Zn, 1 O and 1 In", "bonds_broken": "1 In–O and 2 Zn–O", "bonds_made": "1 In–O and 2 Zn–O"}, "atoms_within_3.5_Å_xyz": "F 0.00 0.00 0.00; Ga -0.41 1.03 -1.51; Ga 1.76 -0.75 0.58; O 1.82 1.14 1.24; Zn -1.12 -2.09 0.74; O 0.83 -2.46 0.46; Zn 0.21 1.60 2.23; O 0.32 -0.10 -2.74; O -1.87 -0.79 2.00; O -2.22 1.09 -1.42; O -1.75 -1.95 -1.13; O -1.32 2.32 1.26; O 0.64 2.50 -1.68; O 2.91 -0.51 -0.88; Zn 1.75 2.74 -0.10; Zn -0.64 -1.81 -2.75; Zn -3.21 -0.65 -1.02", "its_own_atoms'_wavenumbers_cm⁻¹": [463, 299, 241], "formation_energy_eV": {"r²SCAN": -1.18, "HSE06": -0.9, "DD-PBE0": -0.52, "HISS": -0.55, "HSE06, relaxed": -0.87}, "of_which_the_images'_correction_in_r²SCAN_eV": 0.09, "to_add_for_a_free_energy_eV": {"against": "1 bar of F₂ and 0.2 bar of O₂", "100 °C": -0.07}}, {"charge": "−1", "starting_structures": "42, of which 31 shared their charge with a band, or had no bond to hold it", "it_is": "a fluoride ion, with two electrons trapped near it", "its_anions": [{"atom": "F", "its_metals_(and_how_many_O_each_has)": "Ga at 1.91 Å (4 O), Zn at 2.23 Å (4 O), Ga at 2.27 Å (3 O)", "Bader_charge_e": -0.8}], "trapped_electrons": {"of_the_highest_filled_level": "Zn with 3 O has 22% (and gains 0.49 e), Ga with 3 O has 20% (and gains 0.58 e)", "closest_of_those_metals": "Zn–Ga at 2.44 Å, against 3.05 in the perfect film"}, "from_the_chosen_site_Å": 0.15, "film's_change": {"furthest_move": "O by 1.52 Å", "move_over_0.5_Å": "2 O, 2 Zn and 1 In", "bonds_broken": "1 In–O and 2 Zn–O", "bonds_made": "1 In–O and 3 Zn–O"}, "atoms_within_3.5_Å_xyz": "F 0.00 0.00 0.00; Ga 1.73 -0.64 0.50; Zn -1.10 -1.85 0.57; Ga -0.04 1.53 -1.68; O 1.86 1.17 1.21; O 0.84 -2.38 0.30; Zn 0.16 1.68 1.98; O -1.91 -0.62 1.87; O -1.95 1.30 -1.53; O -1.75 -1.77 -1.29; O 0.49 0.10 -2.85; O -1.37 2.50 1.14; O 2.98 -0.43 -0.90; Zn 1.60 2.73 -0.33; Zn -0.60 -1.50 -2.85; Zn -3.07 -0.33 -1.20; O 2.33 -1.31 2.22", "its_own_atoms'_wavenumbers_cm⁻¹": [413, 306, 174], "trapped_electrons'_Kohn–Sham_level_from_the_conduction_edge_eV": {"r²SCAN": -0.13, "HSE06": -0.74, "DD-PBE0": -1.55, "HISS": -1.23, "HSE06, relaxed": -0.81}, "formation_energy_eV": {"r²SCAN": 0.98, "HSE06": 0.87, "DD-PBE0": 0.5, "HISS": 0.72, "HSE06, relaxed": 0.83}, "of_which_the_images'_correction_in_r²SCAN_eV": 0.13, "to_add_for_a_free_energy_eV": {"against": "1 bar of F₂ and 0.2 bar of O₂", "100 °C": -0.08}}], "between_the_charges'_forms_in_r²SCAN_Å": {"+1 and −1": 0.2}, "levels_from_the_conduction_edge_eV": {"(+1/−1)": {"r²SCAN": 1.08, "HSE06": 0.88, "DD-PBE0": 0.51, "HISS": 0.64, "HSE06, relaxed": 0.85}}, "stablest_of_these_charges_at_the_conduction_edge,_before_any_hop": {"r²SCAN": "+1", "HSE06": "+1", "DD-PBE0": "+1", "HISS": "+1", "HSE06, relaxed": "+1"}, "those_methods_agree_on_it": true, "formation_energy_of_this_site's_bare_vacancy,_before_any_settling_elsewhere,_by_charge_eV": {"+2": {"r²SCAN": 3.53, "HSE06": 3.76, "DD-PBE0": 4.57, "HISS": 4.69, "HSE06, relaxed": 3.82}, "0": {"r²SCAN": 3.68, "HSE06": 3.5, "DD-PBE0": 3.57, "HISS": 4.02, "HSE06, relaxed": 3.5}}, "energy_of_filling_it_from_½F₂,_with_electrons_at_the_conduction_edge_eV": {"from charge 0 to +1": {"r²SCAN": -4.86, "HSE06": -4.4, "DD-PBE0": -4.09, "HISS": -4.57, "HSE06, relaxed": -4.38}, "from charge +2 to +1": {"r²SCAN": -4.71, "HSE06": -4.67, "DD-PBE0": -5.1, "HISS": -5.25, "HSE06, relaxed": -4.69}}, "if_it_parts_into_that_vacancy_and_a_distant_ion": {"added_ions_compared_in_this_cell": 2, "formation_energy_of_the_lowest_at_−1_eV": {"r²SCAN": -3.25, "HSE06": -3.15, "DD-PBE0": -3.58, "HISS": -3.73, "HSE06, relaxed": -3.18}, "its_sum_with_the_neutral_vacancy's_eV": {"r²SCAN": 0.43, "HSE06": 0.35, "DD-PBE0": -0.01, "HISS": 0.29, "HSE06, relaxed": 0.33}, "that_sum_over_the_searched_form_at_−1_eV": {"r²SCAN": -0.55, "HSE06": -0.51, "DD-PBE0": -0.51, "HISS": -0.43, "HSE06, relaxed": -0.5}, "level_(+1/−1)_with_that_sum,_from_the_conduction_edge_eV": {"r²SCAN": 0.81, "HSE06": 0.63, "DD-PBE0": 0.26, "HISS": 0.42, "HSE06, relaxed": 0.6}}, "notes": ["At charge +1, the film doesn't go back once the defect is undone, but in r²SCAN stays 0.08 eV over where it began.", "At charge −1, in r²SCAN, the highest filled level lies over the conduction edge or within 0.3 eV of it, so in a larger cell the band may take its electrons.", "At charge −1, the film doesn't go back once the defect is undone, but in r²SCAN stays 0.08 eV over where it began.", "In r²SCAN, HSE06, DD-PBE0, HISS and relaxed HSE06 it's a shallow donor here, unless the ion can leave its site behind, and this form at −1 is at most metastable."], "note_on_the_runs": "A run of rough relaxations has up to four, with the time of all and the steps of the longest.", "run_times": ["rough r²SCAN relaxations of a search, in our DFT code, 36 runs (156 atoms): 99 to 2,308 s each on 4 vCPUs (AMD EPYC, Intel Xeon).", "relaxations with a learned potential, and not DFT (156 atoms): 5 s on one shared H100.", "r²SCAN relaxation and single point, in our DFT code, 4 runs (156 atoms): 258 to 471 s each on 8 vCPUs (Intel Xeon).", "single points in HSE06, DD-PBE0, HISS, with the search for lower states, in our DFT code, 2 runs (156 atoms): 41 to 66 s each on one H100.", "HSE06 relaxation and single point, in our DFT code, 2 runs (156 atoms): 35 to 40 s each on one H100.", "r²SCAN force constants by finite differences, in our DFT code, 3 runs (156 atoms): 244 to 425 s each on 8 vCPUs (AMD EPYC, Intel Xeon).", "the molecule F₂ in each method, with its modes, in our DFT code (2 atoms): 183 s on 8 vCPUs (AMD EPYC).", "the molecule O₂ in each method, in our DFT code (2 atoms): 50 s on one H200.", "r²SCAN relaxation and single point, in our DFT code (156 atoms): 14 s on one H200.", "single points in HSE06, DD-PBE0, HISS, with the search for lower states, in our DFT code (156 atoms): 43 s on one H200.", "HSE06 relaxation and single point, in our DFT code (156 atoms): 23 s on one H200.", "single points in r²SCAN, HSE06, DD-PBE0, HISS, with the search for lower states, in our DFT code (156 atoms): 92 s on one H200.", "single points in HSE06, with the search for lower states, in our DFT code (156 atoms): 33 s on one H200."]}